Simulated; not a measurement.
{"formula": "ErO(OH)", "space_group": "P2_1/m", "property": "elastic stiffness", "method": {"name": "r²SCAN, from the stresses under strains of about 1% with the atoms relaxed, at 0 K", "program": "our DFT code", "known_error": "In our tests of r²SCAN on semiconductors and insulators without moments, the bulk modulus was typically 6% from the measured one (167 crystals), and the shear modulus 4%, mostly too high (57)."}, "notes": ["The constants are the independent ones, in Voigt's notation, with x along a and y in the plane of a and b.", "The first three moduli are a polycrystal's, as Hill's means of Reuss's and Voigt's bounds, and they give the sound speeds and the Debye temperature. The hydrostatic bulk modulus is a single crystal's, in the limit of zero pressure. The minimum conductivity is Cahill's estimate of what vibrations alone would carry in the same solid fully disordered, at high temperature, and isn't the crystal's.", "An elastically stable crystal can still have unstable vibrations.", "With 4f held in the core, any softening from those electrons' order or their response to a strain is left out. In our tests on 19 such crystals of trivalent lanthanides, eight of them elements, the bulk modulus was typically 4% from the measured one.", "The remaining notes are on the crystal's structure and ground state.", "Er is calculated as trivalent, with its 4f electrons held in the core, so their moment and levels are left out. Its PAW file is pslibrary's, regenerated with an added f projector that was set by agreement with VASP.", "The gap in r²SCAN is usually too narrow, but the 4f levels that are left out, above all Pr's and Tb's, can really lie inside a wide gap, and make the real one narrower still."], "structure": {"cell": {"a": 4.26, "b": 3.579, "c": 5.88, "beta": 109.17}, "sites": [["Er", "2e", 0.1671, 0.25, 0.3112], ["O", "2e", 0.7332, 0.25, 0.4478], ["O", "2e", 0.7504, 0.25, 0.9378], ["H", "2e", 0.5176, 0.25, 0.9195]], "relaxed_in": "r²SCAN", "starting_structure": "a calculated one from the Materials Project"}, "values": {"bulk_modulus_GPa": 126, "shear_modulus_GPa": 66.3, "young_modulus_GPa": 169, "poisson_ratio": 0.28, "elastically_stable": true, "elastic_constants_GPa": {"C11": 213, "C12": 85.8, "C13": 95.2, "C22": 207, "C23": 64.2, "C33": 230, "C44": 50.8, "C55": 64.0, "C66": 94.0, "C15": 6.3, "C25": 11.2, "C35": -11.1, "C46": 13.2}, "density_g_per_cm3": 7.85, "hydrostatic_bulk_modulus_GPa": 126, "bulk_modulus_bounds_GPa": [126, 127], "shear_modulus_bounds_GPa": [63.9, 68.8], "universal_anisotropy_index": 0.39, "bulk_over_shear_modulus": 1.91, "young_moduli_along_x_y_z_GPa": [155, 167, 180], "linear_compressibilities_along_x_y_z_per_TPa": [2.33, 3.11, 2.5], "longitudinal_sound_speed_km_per_s": 5.23, "transverse_sound_speed_km_per_s": 2.91, "mean_sound_speed_km_per_s": 3.24, "debye_temperature_K": 439, "minimum_lattice_thermal_conductivity_W_per_m_K": 1.3}, "ground_state": {"method": "r²SCAN", "program": "our DFT code", "energy_above_hull_meV_per_atom": 0, "magnetic_order_without_4f_moments": "none"}, "run_times": {"this_property": ["Our DFT code, r²SCAN relaxation in a fixed cell for the elastic constants, 5 runs (8 atoms, 210 k-points): from 10 s (3 steps) to 20 s (5 steps) on 4 vCPUs (AMD EPYC), summing to 77 s.", "Our DFT code, r²SCAN relaxation in a fixed cell for the elastic constants, 4 runs (8 atoms, 210 k-points): from 10 s to 11 s (both of those: 6 steps) on 16 vCPUs (AMD EPYC), summing to 43 s.", "Together these used 17 vCPU-minutes."]}}